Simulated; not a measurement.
{"series": "addition to dangling bonds, as the reaction changes (crystal: Ge; face: (001)-2×1; cover of the other sites: Cl; at the two atoms of one dimer (bare Ge and bare Ge))", "what_changes": "the reaction", "about": "These values are gathered from the members' own records, and the series may have further members that aren't given here. A pair of members is compared in the methods that have both. The methods disagree on it if two put it in opposite orders, each by more than any stated margin, and it's otherwise too close to tell if one is within that margin. Signs are counted likewise. A percentage is null where the mean size is within the margin. Agreement between methods doesn't show that they're right.", "quantities": [{"quantity": "the barrier from the lowest earlier minimum on the surface to the saddle, in eV", "methods_and_checks": ["Plane-wave PAW DFT on slabs in the DFT code, with no zero-point terms. A learned potential proposed the structures, r²SCAN+rVV10 converged them, and any other method is a single point on those. This sort of step missed our check against measurements. Against the measured activation energy of acetylene's sticking on Si(001), with zero-point terms added and the lowest of our mechanisms, r²SCAN+rVV10 was 0.50 eV too low (311% of its size). On the same structures the error was 0.48 eV (302%) in HSE06-D3(BJ), 0.41 eV (255%) in rev-vdW-DF2, 0.01 eV (6%) in RPBE. An apparent activation energy of sticking is only a rough measure of the saddle's energy from the gas. RPBE has no dispersion term, so can put a state that dispersion binds, as it does a large adsorbed molecule, far too high. The methods' agreement is therefore also counted without it. A value “on a cluster” is a hybrid's on the slab, corrected to the named method on a cluster that is cut from it, and so isn't independent of that hybrid's."], "members": [{"member": "C₂H₂(g) → C₂H₂*", "r²SCAN+rVV10": 0.26, "HSE06-D3(BJ)": 0.34, "rev-vdW-DF2": 0.29, "RPBE": 0.21, "ωB97M-V on a cluster": 0.55}, {"member": "C₂H₄(g) → C₂H₄*", "r²SCAN+rVV10": 0.3, "HSE06-D3(BJ)": 0.35, "rev-vdW-DF2": 0.32, "RPBE": 0.23, "ωB97M-V on a cluster": 0.57}, {"member": "GeCl₂(g) → GeCl₂*", "note": "A path with no barrier was found."}, {"member": "GeH₂(g) → GeH₂*", "note": "A path with no barrier was found."}, {"member": "SiCl₂(g) → SiCl₂*", "note": "A path with no barrier was found."}, {"member": "SiH₂(g) → SiH₂*", "note": "A path with no barrier was found."}, {"member": "SnCl₂(g) → SnCl₂*", "note": "A path with no barrier was found."}], "agreement": {"margin": 0.03, "all methods but RPBE and ωB97M-V on a cluster": {"on_each_member's_sign": {"agree": 2, "disagree": 0}, "on_each_pair's_order": {"agree": 0, "disagree": 0, "too_close_to_tell": 1}}, "all methods": {"on_each_member's_sign": {"agree": 2, "disagree": 0}, "on_each_pair's_order": {"agree": 0, "disagree": 0, "too_close_to_tell": 1}}, "HSE06-D3(BJ) against r²SCAN+rVV10": {"on_each_member's_sign": {"agree": 2, "disagree": 0}, "on_each_pair's_order": {"agree": 0, "disagree": 0, "too_close_to_tell": 1}, "mean_difference": 0.065, "mean_absolute_difference_as_percent_of_the_mean_size": 23.2, "mean_absolute_difference_in_changes_between_members_as_percent_of_their_mean_size": 75.0}, "rev-vdW-DF2 against r²SCAN+rVV10": {"on_each_member's_sign": {"agree": 2, "disagree": 0}, "on_each_pair's_order": {"agree": 0, "disagree": 0, "too_close_to_tell": 1}, "mean_difference": 0.025, "mean_absolute_difference_as_percent_of_the_mean_size": 8.9, "mean_absolute_difference_in_changes_between_members_as_percent_of_their_mean_size": 25.0}, "RPBE against r²SCAN+rVV10": {"on_each_member's_sign": {"agree": 2, "disagree": 0}, "on_each_pair's_order": {"agree": 0, "disagree": 0, "too_close_to_tell": 1}, "mean_difference": -0.06, "mean_absolute_difference_as_percent_of_the_mean_size": 21.4, "mean_absolute_difference_in_changes_between_members_as_percent_of_their_mean_size": 50.0}, "ωB97M-V on a cluster against r²SCAN+rVV10": {"on_each_member's_sign": {"agree": 2, "disagree": 0}, "on_each_pair's_order": {"agree": 0, "disagree": 0, "too_close_to_tell": 1}, "mean_difference": 0.28, "mean_absolute_difference_as_percent_of_the_mean_size": 100.0, "mean_absolute_difference_in_changes_between_members_as_percent_of_their_mean_size": 50.0}}}, {"quantity": "the largest rise on the whole way from the reactants to the products, any desorption included, in eV", "methods_and_checks": ["Plane-wave PAW DFT on slabs in the DFT code, with no zero-point terms. A learned potential proposed the structures, r²SCAN+rVV10 converged them, and any other method is a single point on those. This sort of step missed our check against measurements. Against the measured activation energy of acetylene's sticking on Si(001), with zero-point terms added and the lowest of our mechanisms, r²SCAN+rVV10 was 0.50 eV too low (311% of its size). On the same structures the error was 0.48 eV (302%) in HSE06-D3(BJ), 0.41 eV (255%) in rev-vdW-DF2, 0.01 eV (6%) in RPBE. An apparent activation energy of sticking is only a rough measure of the saddle's energy from the gas. RPBE has no dispersion term, so can put a state that dispersion binds, as it does a large adsorbed molecule, far too high. The methods' agreement is therefore also counted without it. A value “on a cluster” is a hybrid's on the slab, corrected to the named method on a cluster that is cut from it, and so isn't independent of that hybrid's."], "members": [{"member": "C₂H₂(g) → C₂H₂*", "r²SCAN+rVV10": 0.26, "HSE06-D3(BJ)": 0.34, "rev-vdW-DF2": 0.29, "RPBE": 0.21, "ωB97M-V on a cluster": 0.55}, {"member": "C₂H₄(g) → C₂H₄*", "r²SCAN+rVV10": 0.3, "HSE06-D3(BJ)": 0.35, "rev-vdW-DF2": 0.32, "RPBE": 0.23, "ωB97M-V on a cluster": 0.57}, {"member": "GeCl₂(g) → GeCl₂*", "note": "A path with no barrier was found. The rise from the adsorbed complex is unknown."}, {"member": "GeH₂(g) → GeH₂*", "note": "No saddle was found.", "r²SCAN+rVV10": 0.0}, {"member": "SiCl₂(g) → SiCl₂*", "note": "No saddle was found.", "r²SCAN+rVV10": 0.0}, {"member": "SiH₂(g) → SiH₂*", "note": "No saddle was found. Its own record lists a doubt.", "r²SCAN+rVV10": 0.0}, {"member": "SnCl₂(g) → SnCl₂*", "note": "A path with no barrier was found. The rise from the adsorbed complex is unknown."}], "agreement": {"margin": 0.03, "all methods but RPBE and ωB97M-V on a cluster": {"on_each_member's_sign": {"agree": 2, "disagree": 0}, "on_each_pair's_order": {"agree": 0, "disagree": 0, "too_close_to_tell": 1}}, "all methods": {"on_each_member's_sign": {"agree": 2, "disagree": 0}, "on_each_pair's_order": {"agree": 0, "disagree": 0, "too_close_to_tell": 1}}, "HSE06-D3(BJ) against r²SCAN+rVV10": {"on_each_member's_sign": {"agree": 2, "disagree": 0}, "on_each_pair's_order": {"agree": 0, "disagree": 0, "too_close_to_tell": 1}, "mean_difference": 0.065, "mean_absolute_difference_as_percent_of_the_mean_size": 23.2, "mean_absolute_difference_in_changes_between_members_as_percent_of_their_mean_size": 75.0}, "rev-vdW-DF2 against r²SCAN+rVV10": {"on_each_member's_sign": {"agree": 2, "disagree": 0}, "on_each_pair's_order": {"agree": 0, "disagree": 0, "too_close_to_tell": 1}, "mean_difference": 0.025, "mean_absolute_difference_as_percent_of_the_mean_size": 8.9, "mean_absolute_difference_in_changes_between_members_as_percent_of_their_mean_size": 25.0}, "RPBE against r²SCAN+rVV10": {"on_each_member's_sign": {"agree": 2, "disagree": 0}, "on_each_pair's_order": {"agree": 0, "disagree": 0, "too_close_to_tell": 1}, "mean_difference": -0.06, "mean_absolute_difference_as_percent_of_the_mean_size": 21.4, "mean_absolute_difference_in_changes_between_members_as_percent_of_their_mean_size": 50.0}, "ωB97M-V on a cluster against r²SCAN+rVV10": {"on_each_member's_sign": {"agree": 2, "disagree": 0}, "on_each_pair's_order": {"agree": 0, "disagree": 0, "too_close_to_tell": 1}, "mean_difference": 0.28, "mean_absolute_difference_as_percent_of_the_mean_size": 100.0, "mean_absolute_difference_in_changes_between_members_as_percent_of_their_mean_size": 50.0}}}, {"quantity": "the saddle's energy from the gas, in eV", "methods_and_checks": ["Plane-wave PAW DFT on slabs in the DFT code, with no zero-point terms. A learned potential proposed the structures, r²SCAN+rVV10 converged them, and any other method is a single point on those. This sort of step missed our check against measurements. Against the measured activation energy of acetylene's sticking on Si(001), with zero-point terms added and the lowest of our mechanisms, r²SCAN+rVV10 was 0.50 eV too low (311% of its size). On the same structures the error was 0.48 eV (302%) in HSE06-D3(BJ), 0.41 eV (255%) in rev-vdW-DF2, 0.01 eV (6%) in RPBE. An apparent activation energy of sticking is only a rough measure of the saddle's energy from the gas. RPBE has no dispersion term, so can put a state that dispersion binds, as it does a large adsorbed molecule, far too high. The methods' agreement is therefore also counted without it. A value “on a cluster” is a hybrid's on the slab, corrected to the named method on a cluster that is cut from it, and so isn't independent of that hybrid's."], "members": [{"member": "C₂H₂(g) → C₂H₂*", "r²SCAN+rVV10": -0.63, "HSE06-D3(BJ)": -0.58, "rev-vdW-DF2": -0.49, "RPBE": -0.02, "ωB97M-V on a cluster": -0.33}, {"member": "C₂H₄(g) → C₂H₄*", "r²SCAN+rVV10": -0.81, "HSE06-D3(BJ)": -0.77, "rev-vdW-DF2": -0.64, "RPBE": -0.09, "ωB97M-V on a cluster": -0.51}, {"member": "GeCl₂(g) → GeCl₂*", "note": "A path with no barrier was found."}, {"member": "GeH₂(g) → GeH₂*", "note": "A path with no barrier was found."}, {"member": "SiCl₂(g) → SiCl₂*", "note": "A path with no barrier was found."}, {"member": "SiH₂(g) → SiH₂*", "note": "A path with no barrier was found."}, {"member": "SnCl₂(g) → SnCl₂*", "note": "A path with no barrier was found."}], "agreement": {"margin": 0.03, "all methods but RPBE and ωB97M-V on a cluster": {"on_each_member's_sign": {"agree": 2, "disagree": 0}, "on_each_pair's_order": {"agree": 1, "disagree": 0}}, "all methods": {"on_each_member's_sign": {"agree": 1, "disagree": 0, "too_close_to_tell": 1}, "on_each_pair's_order": {"agree": 1, "disagree": 0}}, "HSE06-D3(BJ) against r²SCAN+rVV10": {"on_each_member's_sign": {"agree": 2, "disagree": 0}, "on_each_pair's_order": {"agree": 1, "disagree": 0}, "mean_difference": 0.045, "mean_absolute_difference_as_percent_of_the_mean_size": 6.3, "mean_absolute_difference_in_changes_between_members_as_percent_of_their_mean_size": 5.6}, "rev-vdW-DF2 against r²SCAN+rVV10": {"on_each_member's_sign": {"agree": 2, "disagree": 0}, "on_each_pair's_order": {"agree": 1, "disagree": 0}, "mean_difference": 0.155, "mean_absolute_difference_as_percent_of_the_mean_size": 21.5, "mean_absolute_difference_in_changes_between_members_as_percent_of_their_mean_size": 16.7}, "RPBE against r²SCAN+rVV10": {"on_each_member's_sign": {"agree": 1, "disagree": 0, "too_close_to_tell": 1}, "on_each_pair's_order": {"agree": 1, "disagree": 0}, "mean_difference": 0.665, "mean_absolute_difference_as_percent_of_the_mean_size": 92.4, "mean_absolute_difference_in_changes_between_members_as_percent_of_their_mean_size": 61.1}, "ωB97M-V on a cluster against r²SCAN+rVV10": {"on_each_member's_sign": {"agree": 2, "disagree": 0}, "on_each_pair's_order": {"agree": 1, "disagree": 0}, "mean_difference": 0.3, "mean_absolute_difference_as_percent_of_the_mean_size": 41.7, "mean_absolute_difference_in_changes_between_members_as_percent_of_their_mean_size": 0.0}}}, {"quantity": "the adsorption energy, in eV", "methods_and_checks": ["Plane-wave PAW DFT on slabs in the DFT code, with no zero-point terms. A learned potential proposed the structures, r²SCAN+rVV10 converged them, and any other method is a single point on those. This sort of step missed our check against measurements. Against the measured activation energy of acetylene's sticking on Si(001), with zero-point terms added and the lowest of our mechanisms, r²SCAN+rVV10 was 0.50 eV too low (311% of its size). On the same structures the error was 0.48 eV (302%) in HSE06-D3(BJ), 0.41 eV (255%) in rev-vdW-DF2, 0.01 eV (6%) in RPBE. An apparent activation energy of sticking is only a rough measure of the saddle's energy from the gas. RPBE has no dispersion term, so can put a state that dispersion binds, as it does a large adsorbed molecule, far too high. The methods' agreement is therefore also counted without it. A value “on a cluster” is a hybrid's on the slab, corrected to the named method on a cluster that is cut from it, and so isn't independent of that hybrid's."], "members": [{"member": "C₂H₂(g) → C₂H₂*", "r²SCAN+rVV10": -0.89, "HSE06-D3(BJ)": -0.92, "rev-vdW-DF2": -0.78, "RPBE": -0.23, "ωB97M-V on a cluster": -0.89}, {"member": "C₂H₄(g) → C₂H₄*", "r²SCAN+rVV10": -1.11, "HSE06-D3(BJ)": -1.11, "rev-vdW-DF2": -0.96, "RPBE": -0.32, "ωB97M-V on a cluster": -1.08}, {"member": "GeCl₂(g) → GeCl₂*", "note": "The gas was only found bound by one of the step's own new bonds."}, {"member": "SnCl₂(g) → SnCl₂*", "note": "The gas was only found bound by one of the step's own new bonds."}], "agreement": {"margin": 0.03, "all methods but RPBE and ωB97M-V on a cluster": {"on_each_member's_sign": {"agree": 2, "disagree": 0}, "on_each_pair's_order": {"agree": 1, "disagree": 0}}, "all methods": {"on_each_member's_sign": {"agree": 2, "disagree": 0}, "on_each_pair's_order": {"agree": 1, "disagree": 0}}, "HSE06-D3(BJ) against r²SCAN+rVV10": {"on_each_member's_sign": {"agree": 2, "disagree": 0}, "on_each_pair's_order": {"agree": 1, "disagree": 0}, "mean_difference": -0.015, "mean_absolute_difference_as_percent_of_the_mean_size": 1.5, "mean_absolute_difference_in_changes_between_members_as_percent_of_their_mean_size": 13.6}, "rev-vdW-DF2 against r²SCAN+rVV10": {"on_each_member's_sign": {"agree": 2, "disagree": 0}, "on_each_pair's_order": {"agree": 1, "disagree": 0}, "mean_difference": 0.13, "mean_absolute_difference_as_percent_of_the_mean_size": 13.0, "mean_absolute_difference_in_changes_between_members_as_percent_of_their_mean_size": 18.2}, "RPBE against r²SCAN+rVV10": {"on_each_member's_sign": {"agree": 2, "disagree": 0}, "on_each_pair's_order": {"agree": 1, "disagree": 0}, "mean_difference": 0.725, "mean_absolute_difference_as_percent_of_the_mean_size": 72.5, "mean_absolute_difference_in_changes_between_members_as_percent_of_their_mean_size": 59.1}, "ωB97M-V on a cluster against r²SCAN+rVV10": {"on_each_member's_sign": {"agree": 2, "disagree": 0}, "on_each_pair's_order": {"agree": 1, "disagree": 0}, "mean_difference": 0.015, "mean_absolute_difference_as_percent_of_the_mean_size": 1.5, "mean_absolute_difference_in_changes_between_members_as_percent_of_their_mean_size": 13.6}}}, {"quantity": "the reaction energy, in eV", "methods_and_checks": ["Plane-wave PAW DFT on slabs in the DFT code, with no zero-point terms. A learned potential proposed the structures, r²SCAN+rVV10 converged them, and any other method is a single point on those. This sort of step missed our check against measurements. Against the measured activation energy of acetylene's sticking on Si(001), with zero-point terms added and the lowest of our mechanisms, r²SCAN+rVV10 was 0.50 eV too low (311% of its size). On the same structures the error was 0.48 eV (302%) in HSE06-D3(BJ), 0.41 eV (255%) in rev-vdW-DF2, 0.01 eV (6%) in RPBE. An apparent activation energy of sticking is only a rough measure of the saddle's energy from the gas. RPBE has no dispersion term, so can put a state that dispersion binds, as it does a large adsorbed molecule, far too high. The methods' agreement is therefore also counted without it. A value “on a cluster” is a hybrid's on the slab, corrected to the named method on a cluster that is cut from it, and so isn't independent of that hybrid's."], "members": [{"member": "C₂H₂(g) → C₂H₂*", "r²SCAN+rVV10": -2.25, "HSE06-D3(BJ)": -2.29, "rev-vdW-DF2": -1.8, "RPBE": -1.36, "ωB97M-V on a cluster": -2.13}, {"member": "C₂H₄(g) → C₂H₄*", "r²SCAN+rVV10": -1.75, "HSE06-D3(BJ)": -1.78, "rev-vdW-DF2": -1.32, "RPBE": -0.8, "ωB97M-V on a cluster": -1.7}, {"member": "GeCl₂(g) → GeCl₂*", "r²SCAN+rVV10": -1.23, "HSE06-D3(BJ)": -1.25, "rev-vdW-DF2": -0.66, "RPBE": 0.08, "ωB97M-V on a cluster": -0.91}, {"member": "GeH₂(g) → GeH₂*", "r²SCAN+rVV10": -2.8, "HSE06-D3(BJ)": -2.75, "rev-vdW-DF2": -2.19, "RPBE": -1.73, "ωB97M-V on a cluster": -2.48}, {"member": "SiCl₂(g) → SiCl₂*", "r²SCAN+rVV10": -2.21, "HSE06-D3(BJ)": -2.2, "rev-vdW-DF2": -1.57, "RPBE": -0.82, "ωB97M-V on a cluster": -1.84}, {"member": "SiH₂(g) → SiH₂*", "note": "Its own record lists a doubt.", "r²SCAN+rVV10": -3.39, "HSE06-D3(BJ)": -3.34, "rev-vdW-DF2": -2.79, "RPBE": -2.39, "ωB97M-V on a cluster": -3.03}, {"member": "SnCl₂(g) → SnCl₂*", "r²SCAN+rVV10": -1.01, "HSE06-D3(BJ)": -1.06, "rev-vdW-DF2": -0.51, "RPBE": 0.18, "ωB97M-V on a cluster": -0.76}], "agreement": {"margin": 0.03, "all methods but RPBE and ωB97M-V on a cluster": {"on_each_member's_sign": {"agree": 7, "disagree": 0}, "on_each_pair's_order": {"agree": 21, "disagree": 0}}, "all methods": {"on_each_member's_sign": {"agree": 5, "disagree": 2}, "on_each_pair's_order": {"agree": 20, "disagree": 0, "too_close_to_tell": 1}}, "HSE06-D3(BJ) against r²SCAN+rVV10": {"on_each_member's_sign": {"agree": 7, "disagree": 0}, "on_each_pair's_order": {"agree": 21, "disagree": 0}, "mean_difference": -0.00429, "mean_absolute_difference_as_percent_of_the_mean_size": 1.7, "mean_absolute_difference_in_changes_between_members_as_percent_of_their_mean_size": 4.8}, "rev-vdW-DF2 against r²SCAN+rVV10": {"on_each_member's_sign": {"agree": 7, "disagree": 0}, "on_each_pair's_order": {"agree": 21, "disagree": 0}, "mean_difference": 0.543, "mean_absolute_difference_as_percent_of_the_mean_size": 26.0, "mean_absolute_difference_in_changes_between_members_as_percent_of_their_mean_size": 9.7}, "RPBE against r²SCAN+rVV10": {"on_each_member's_sign": {"agree": 5, "disagree": 2}, "on_each_pair's_order": {"agree": 20, "disagree": 0, "too_close_to_tell": 1}, "mean_difference": 1.11, "mean_absolute_difference_as_percent_of_the_mean_size": 53.3, "mean_absolute_difference_in_changes_between_members_as_percent_of_their_mean_size": 22.4}, "ωB97M-V on a cluster against r²SCAN+rVV10": {"on_each_member's_sign": {"agree": 7, "disagree": 0}, "on_each_pair's_order": {"agree": 21, "disagree": 0}, "mean_difference": 0.256, "mean_absolute_difference_as_percent_of_the_mean_size": 12.2, "mean_absolute_difference_in_changes_between_members_as_percent_of_their_mean_size": 14.0}}}]}